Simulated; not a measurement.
{"formula": "MnWO4", "space_group": "P2/c", "property": "the electronic and static permittivities, Born charges and optical vibrations at Γ", "method": {"name": "the dielectric response, starting from the crystal as relaxed in PBEsol", "program": "our DFT code", "run_in": "PBEsol", "as_run": ["Our DFT code calculated the response to a field and the vibrations at Γ by perturbation theory in PBEsol, for the relaxed crystal, in its magnetic order."], "by_quantity": ["birefringence: PBEsol, of the electrons alone, at long wavelengths; in size", "refractive index: PBEsol, of the electrons alone, at long wavelengths"], "in_general": "Perturbation theory gives the electronic permittivity and, except in most magnets, the Born charges. Where it can't take the ground state's functional, another stands in. Harmonic vibrations give the ions' part. Against measurements, r²SCAN's electronic permittivity was typically 5% off (HSE06's 2%), at worst 31% high or 66% low, and the top frequency 3%. Across 120 crystals, r²SCAN's static permittivity was typically 4% off below 20, and 21% above. Our DFT code gives the electrons' response and force constants. A repeat uses VASP. Our own scripts take slopes where runs give only forces or Berry phases, impose symmetry and sum rules, find the modes, and apply Gonze and Lee's formulas.", "caveats": ["In our tests r²SCAN's ε∞ was 7% above measurement in GaAs, but 29% in Cu₂O, whose band edge has d states."]}, "notes": ["Our DFT code calculated the response to a field and the vibrations at Γ by perturbation theory in PBEsol, for the relaxed crystal, in its magnetic order."], "caution": "Some of these results are doubtful; see the notes after them.", "values": {"electronic_permittivity": 9.74, "static_permittivity": 21.5, "refractive_index": 3.121, "birefringence": 0.514, "lowest_optical_vibration_at_Γ_in_cm⁻¹": 97, "highest_vibration_at_Γ_without_the_longitudinal_shift_in_cm⁻¹": 779, "highest_vibration_at_Γ_with_the_longitudinal_shift_in_cm⁻¹": 784}, "structure": {"cell": {"a": 4.706, "b": 5.696, "c": 4.963, "beta": 91.07}, "sites": [["Mn", "2e", 0, 0.1745, 0.25], ["W", "2f", 0.5, 0.6773, 0.25], ["O", "4g", 0.2412, 0.1241, 0.5991], ["O", "4g", 0.283, 0.3929, 0.0636]], "relaxed_in": "PBEsol", "starting_structure": "a measured one from the Crystallography Open Database"}, "notes_on_the_results": {"notes": ["Electronic permittivity ε∞, with the ions held: 8.27 along b, and from 9.45 to 11.50 in the plane of a and c, with a mean of 9.74. Well below the gap and above the vibrations, the mean gives a refractive index of 3.121, and the birefringence is 0.514. In PBEsol, whose gaps are usually too narrow, the least direct gap is only 1.22 eV, so the index and the figures that follow from it may be too large. In our tests r²SCAN's ε∞ was 7% above measurement in GaAs, but 29% in Cu₂O, whose band edge has d states.", "Born charges in e, as means over directions: Mn +2.73 (principal values +2.50, +2.52 and +3.17), W +6.66 (principal values +5.97, +5.98 and +8.01), O1 −2.11 (principal values −3.89, −1.48 and −0.98), O2 −2.58 (principal values −4.10, −2.65 and −0.98).", "Static permittivity, with the ions free and the cell held: 17.0 along b, and from 21.5 to 26.0 in the plane of a and c, with a mean of 21.5. Of the 11.7 that the ions add to the mean, 2.17 comes from the vibration at 266 cm⁻¹ (kinetic energy 67% O, 20% W and 13% Mn), 1.54 from that at 520 cm⁻¹ (89% O and 11% W) and 1.49 from that at 198 cm⁻¹ (65% Mn, 24% O and 12% W). The lowest vibration that adds 0.1 or more is at 164 cm⁻¹ (45% Mn, 44% O and 11% W), and adds 0.37. The polar vibrations' mean frequency, weighted by what each adds and taken over inverse squares, is 267 cm⁻¹.", "Optical vibrations at Γ, without the longitudinal shift, run from 97 to 779 cm⁻¹, and number 33. The lowest one's kinetic energy is 83% W, and the highest one's 99% O. With the field that a long polar wave brings, the highest frequency in any direction is 784 cm⁻¹."], "on_the_method": {"caveats": ["In PBEsol, whose gaps are usually too narrow, the least direct gap is only 1.22 eV, so the index and the figures that follow from it may be too large."]}}, "run_times": {"this_calculation": ["Our DFT code, PBEsol DFPT Γ-point phonons, permittivity and Born charges with their ground state (24 atoms, 90 k-points, 480-point k-mesh for the field's response in a reduced basis, spin-polarised): 26 min on 16 vCPUs (Intel Xeon)."]}}